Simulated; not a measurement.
{"material": "Na(110) on Ta-ended Ta₂B(001) (CuAl₂ structure)", "family": "metal films on borides", "design": {"metal": "Na(110)", "substrate": "Ta2B(001):Ta"}, "interface": "Na(110) on Ta-ended Ta₂B(001) (CuAl₂ structure)", "metal_structure": "bcc", "model": "A clean film on a clean face, at 0 K. It is strained to a common cell with at least six of its atoms to a layer, and never to a smaller one or a multiple of that, even where the two lattices match, so it usually meets the face at many different sites. The work of adhesion is the work to part them, or twice the metal's surface energy if that is less. The contact angle follows from it by the Young–Dupré equation.", "method": "r²SCAN+rVV10 with PAW at 450 eV, in the DFT code. The learned potential PET-MAD searched for the face's reconstruction and the film's placing, and DFT relaxed the lowest that it found, with the ceramic's lower half held and the film's outer layers rigid. There is no dipole correction. Each material's crystal and surface energy, and an insulator's band edges, were calculated once beforehand, and aren't among this design's timed runs.", "check_against_measurements": {"summary": "The work of adhesion was compared with published wetting, mostly read at second hand (Samsonov 1973, Passerone 2006 and 2007, and others). Nearly all is of liquid drops, whose works were divided by 0.78, the median ratio of the liquids' measured tensions to the calculated surface energies. On 18 pairs, changes were 1.21 J/m² off, against 1.36 for predicting none. All 18 were calculated to wet fully, though 13 were measured at over 90°, perhaps on oxidised faces. Each value is then twice the metal's surface energy, whatever the substrate. With one disputed pair, Cu on TiB₂, the method is no better than predicting no change. The height is unchecked. Those pairs are all on TiB₂, ZrB₂ and HfB₂, so the other borides are unchecked, as are films of Sb, Bi and compounds.", "properties": {"work of adhesion": {"bar": "missed, with an error in a change of 1.21 J/m² where at most 0.45 was allowed, and 55% of signs right where 80% were needed", "least_change_taken_as_resolved": "1.3 J/m²"}}}, "warnings": ["This face's ending names its highest atoms, or an ionic crystal's highest cation, which needn't make up its whole outer plane."], "work_of_adhesion_J_per_m2": 0.53, "work_to_part_J_per_m2": 1.55, "work_to_part_before_sides_relax_J_per_m2": 1.58, "work_to_part_by_PET_MAD_J_per_m2": 1.15, "given_back_as_sides_relax_J_per_m2": {"film": 0.02, "ceramic": 0.0}, "contact_angle_degrees": 0, "metal_surface_energy_J_per_m2": 0.26, "ceramic_surface_energy_mean_of_both_faces_J_per_m2": 3.34, "first_layer_above_highest_ceramic_atom_angstrom": 2.88, "first_layer_to_nearest_ceramic_atom": {"Na–Ta": {"least_angstrom": 3.17, "mean_angstrom": 3.25, "film_atoms": 8, "film_atoms_near_the_least": 8, "near_means_within_angstrom": 0.35}, "Na–B": {"least_angstrom": 3.91, "mean_angstrom": 4.31, "film_atoms": 8, "film_atoms_near_the_least": 4, "near_means_within_angstrom": 0.35}}, "in_the_top_angstrom_of_a_cell_of_the_bare_face": "4 Ta", "area_angstrom2": 100.1, "film_principal_strains": [0.029, -0.0298], "angle_as_laid_between_film_shortest_in_plane_bond_and_face_shortest_repeat_degrees": 36.9, "k_mesh": [5, 2, 1], "crystals": ["Ta₂B is indexed in I4/mcm, with a = 5.775 Å, c = 4.853 Å, as DFT relaxed it. It started from the Crystallography Open Database's entry 1511330, which PET-MAD relaxed first."], "structure_relaxed_by_PET_MAD": {"cell_angstrom": [[5.775, 0.0, 0.0], [0.0, 17.326, 0.0], [0.0, 0.0, 30.804]], "elements": ["Ta", "Ta", "Ta", "Ta", "Ta", "Ta", "Ta", "Ta", "Ta", "Ta", "Ta", "Ta", "B", "B", "B", "B", "B", "B", "Ta", "Ta", "Ta", "Ta", "Ta", "Ta", "Ta", "Ta", "Ta", "Ta", "Ta", "Ta", "B", "B", "B", "B", "B", "B", "Ta", "Ta", "Ta", "Ta", "Ta", "Ta", "Ta", "Ta", "Ta", "Ta", "Ta", "Ta", "B", "B", "B", "B", "B", "B", "Ta", "Ta", "Ta", "Ta", "Ta", "Ta", "Ta", "Ta", "Ta", "Ta", "Ta", "Ta", "B", "B", "B", "B", "B", "B", "Na", "Na", "Na", "Na", "Na", "Na", "Na", "Na", "Na", "Na", "Na", "Na", "Na", "Na", "Na", "Na", "Na", "Na", "Na", "Na", "Na", "Na", "Na", "Na", "Na", "Na", "Na", "Na", "Na", "Na", "Na", "Na"], "positions_angstrom": [[4.775, 15.414, 13.441], [4.821, 3.847, 13.448], [4.808, 9.614, 13.412], [0.974, 13.469, 13.449], [0.988, 1.918, 13.423], [0.951, 7.712, 13.428], [1.89, 16.353, 13.438], [1.921, 4.827, 13.412], [1.936, 10.597, 13.445], [3.878, 12.516, 13.423], [3.869, 0.967, 13.45], [3.843, 6.724, 13.43], [2.88, 14.435, 12.275], [2.899, 2.889, 12.287], [2.882, 8.66, 12.286], [-0.006, 17.325, 12.272], [-0.005, 5.776, 12.283], [0.012, 11.545, 12.287], [1.909, 12.528, 11.031], [1.912, 0.977, 11.028], [1.907, 6.754, 11.027], [4.799, 13.46, 11.027], [4.796, 1.909, 11.03], [4.794, 7.684, 11.025], [3.86, 16.347, 11.03], [3.866, 4.796, 11.028], [3.865, 10.572, 11.026], [0.973, 15.414, 11.03], [0.979, 3.864, 11.026], [0.979, 9.641, 11.027], [-0.001, -0.002, 9.836], [0.0, 5.773, 9.827], [0.002, 11.55, 9.826], [2.885, 14.437, 9.835], [2.889, 2.886, 9.826], [2.886, 8.662, 9.826], [4.812, 15.401, 8.572], [4.812, 3.85, 8.572], [4.812, 9.626, 8.572], [0.963, 13.475, 8.572], [0.963, 1.925, 8.572], [0.963, 7.7, 8.572], [1.925, 16.363, 8.572], [1.925, 4.812, 8.572], [1.925, 10.588, 8.572], [3.85, 12.513, 8.572], [3.85, 0.963, 8.572], [3.85, 6.738, 8.572], [2.888, 14.438, 7.351], [2.888, 2.888, 7.351], [2.888, 8.663, 7.351], [5.775, 17.325, 7.35], [5.775, 5.775, 7.35], [5.775, 11.55, 7.35], [1.92, 12.518, 6.147], [1.92, 0.968, 6.147], [1.92, 6.743, 6.147], [4.807, 13.47, 6.148], [4.807, 1.92, 6.148], [4.807, 7.695, 6.148], [3.855, 16.358, 6.148], [3.855, 4.808, 6.148], [3.855, 10.583, 6.148], [0.967, 15.405, 6.148], [0.967, 3.854, 6.148], [0.967, 9.63, 6.148], [5.775, 17.325, 5.5], [5.775, 5.774, 5.5], [5.775, 11.55, 5.5], [2.887, 14.438, 5.5], [2.887, 2.888, 5.5], [2.887, 8.663, 5.5], [5.676, 18.97, 16.399], [8.603, 20.946, 16.205], [5.773, 23.275, 16.108], [8.655, 25.838, 16.104], [5.719, 28.188, 16.188], [8.574, 30.194, 16.387], [5.807, 32.19, 16.438], [8.688, 16.957, 16.436], [5.763, 16.982, 19.45], [8.644, 19.143, 19.427], [5.759, 21.301, 19.346], [8.648, 23.475, 19.249], [5.76, 25.666, 19.246], [8.648, 27.841, 19.336], [5.758, 29.995, 19.419], [8.651, 32.157, 19.45], [5.751, 19.158, 22.328], [8.639, 21.324, 22.328], [5.751, 23.489, 22.328], [8.639, 25.655, 22.328], [5.751, 27.821, 22.328], [8.639, 29.986, 22.328], [5.751, 32.152, 22.328], [8.639, 16.992, 22.328], [5.751, 16.992, 25.304], [8.638, 19.158, 25.304], [5.751, 21.324, 25.304], [8.638, 23.489, 25.304], [5.751, 25.655, 25.304], [8.638, 27.821, 25.304], [5.751, 29.986, 25.304], [8.638, 32.152, 25.304]]}, "structure_relaxed_by_DFT": {"cell_angstrom": [[5.775, 0.0, 0.0], [0.0, 17.326, 0.0], [0.0, 0.0, 30.804]], "elements": ["Ta", "Ta", "Ta", "Ta", "Ta", "Ta", "Ta", "Ta", "Ta", "Ta", "Ta", "Ta", "B", "B", "B", "B", "B", "B", "Ta", "Ta", "Ta", "Ta", "Ta", "Ta", "Ta", "Ta", "Ta", "Ta", "Ta", "Ta", "B", "B", "B", "B", "B", "B", "Ta", "Ta", "Ta", "Ta", "Ta", "Ta", "Ta", "Ta", "Ta", "Ta", "Ta", "Ta", "B", "B", "B", "B", "B", "B", "Ta", "Ta", "Ta", "Ta", "Ta", "Ta", "Ta", "Ta", "Ta", "Ta", "Ta", "Ta", "B", "B", "B", "B", "B", "B", "Na", "Na", "Na", "Na", "Na", "Na", "Na", "Na", "Na", "Na", "Na", "Na", "Na", "Na", "Na", "Na", "Na", "Na", "Na", "Na", "Na", "Na", "Na", "Na", "Na", "Na", "Na", "Na", "Na", "Na", "Na", "Na"], "positions_angstrom": [[4.799, 15.4, 13.379], [4.832, 3.838, 13.387], [4.815, 9.604, 13.364], [0.956, 13.48, 13.389], [0.978, 1.936, 13.372], [0.949, 7.718, 13.373], [1.912, 16.364, 13.38], [1.925, 4.835, 13.364], [1.944, 10.602, 13.386], [3.865, 12.5, 13.37], [3.847, 0.958, 13.389], [3.837, 6.72, 13.374], [2.882, 14.435, 12.243], [2.897, 2.892, 12.234], [2.884, 8.661, 12.223], [-0.004, 17.328, 12.241], [-0.004, 5.777, 12.222], [0.009, 11.546, 12.232], [1.923, 12.517, 10.987], [1.923, 0.964, 10.983], [1.922, 6.739, 10.98], [4.811, 13.474, 10.982], [4.81, 1.922, 10.987], [4.809, 7.699, 10.98], [3.851, 16.36, 10.985], [3.854, 4.809, 10.984], [3.853, 10.588, 10.98], [0.964, 15.403, 10.985], [0.966, 3.85, 10.98], [0.966, 9.629, 10.984], [-0.001, -0.0, 9.809], [-0.0, 5.774, 9.813], [0.001, 11.552, 9.81], [2.887, 14.438, 9.807], [2.889, 2.887, 9.809], [2.887, 8.664, 9.812], [4.812, 15.401, 8.572], [4.812, 3.85, 8.572], [4.812, 9.626, 8.572], [0.963, 13.475, 8.572], [0.963, 1.925, 8.572], [0.963, 7.7, 8.572], [1.925, 16.363, 8.572], [1.925, 4.812, 8.572], [1.925, 10.588, 8.572], [3.85, 12.513, 8.572], [3.85, 0.963, 8.572], [3.85, 6.738, 8.572], [2.888, 14.438, 7.351], [2.888, 2.888, 7.351], [2.888, 8.663, 7.351], [5.775, 17.325, 7.35], [5.775, 5.775, 7.35], [5.775, 11.55, 7.35], [1.92, 12.518, 6.147], [1.92, 0.968, 6.147], [1.92, 6.743, 6.147], [4.807, 13.47, 6.148], [4.807, 1.92, 6.148], [4.807, 7.695, 6.148], [3.855, 16.358, 6.148], [3.855, 4.808, 6.148], [3.855, 10.583, 6.148], [0.967, 15.405, 6.148], [0.967, 3.854, 6.148], [0.967, 9.63, 6.148], [5.775, 17.325, 5.5], [5.775, 5.774, 5.5], [5.775, 11.55, 5.5], [2.887, 14.438, 5.5], [2.887, 2.888, 5.5], [2.887, 8.663, 5.5], [5.702, 19.026, 16.356], [8.642, 21.009, 16.22], [5.767, 23.316, 16.134], [8.654, 25.806, 16.131], [5.753, 28.133, 16.21], [8.596, 30.129, 16.35], [5.811, 32.183, 16.376], [8.692, 16.964, 16.376], [5.76, 16.984, 19.435], [8.644, 19.136, 19.426], [5.755, 21.298, 19.374], [8.645, 23.469, 19.28], [5.757, 25.671, 19.276], [8.643, 27.844, 19.368], [5.757, 30.006, 19.424], [8.648, 32.16, 19.436], [5.752, 19.157, 22.358], [8.64, 21.323, 22.358], [5.752, 23.489, 22.358], [8.64, 25.654, 22.358], [5.752, 27.82, 22.358], [8.64, 29.986, 22.358], [5.752, 32.152, 22.358], [8.64, 16.992, 22.358], [5.752, 16.992, 25.334], [8.64, 19.157, 25.334], [5.752, 21.323, 25.334], [8.64, 23.489, 25.334], [5.752, 25.654, 25.334], [8.64, 27.82, 25.334], [5.752, 29.986, 25.334], [8.64, 32.152, 25.334]]}, "work_of_adhesion_is_capped": "The calculated work to part is larger than the metal's own work of cohesion, so the work of adhesion is the latter. The work to part is the interface's, and a margin of under about 0.1 J/m² doesn't settle which would break first.", "run_times": ["search of a film's placings with PET-MAD (104 atoms): 50 s on 16 vCPUs (Intel Xeon).", "r²SCAN+rVV10 relaxation of a slab, 5 runs (32 to 104 atoms): 36 to 194 s each on 16 vCPUs (AMD EPYC, Intel Xeon)."]}